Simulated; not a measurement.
{"subject": "Segregation of Ti in place of Si to the coincidence interface of tetragonal WSi2(110) with Ti-terminated TiN(111)", "series": ["Guests in place of Si at the coincidence interface of tetragonal WSi2(110) with Ti-terminated TiN(111), in which the guest changes", "Ti in place of Si at the interfaces of WSi2 (C11b), in which the other material or the faces that meet changes"], "method": "Plane-wave PAW r²SCAN, at a cutoff of 510 eV, with no spin–orbit coupling, zero-point energy or entropy. The periodic cell has 135 sites and one guest for every 0.71 nm² of the interface, 9.0 Å from its images. Its size is fixed, and its second interface, whose atoms are held, is 13.6 Å away across the WSi2. The learned potential PET-MAD proposed forms at the interface from 63 starts. r²SCAN relaxed 7 of those forms, mostly the likeliest to be lowest. The perfect crystal, in a cell of 81 sites, was searched likewise. Throughout, the perfect crystal included, the guest replaces one Si atom. It may prefer another sort of site, which isn't compared here. A guest beside a vacancy wasn't tried, and a large one may lie lower there. Nor was it tried on the sites of the TiN or inside that, where it may lie lower. Relaxations ran to 0.015 eV/Å, looser than the program's default, on 6 k-points with a Gaussian smearing of 0.25 eV. Each energy is a single point on 35 k-points, at a smearing of 0.15 eV, with a search for lower electronic states, extrapolated to no smearing. In those the program solves a few k-points and interpolates to the rest, which isn't its default, and the search's trials take a coarser mesh. The other cells' meshes are about as dense. The other methods are such single points on r²SCAN's lowest structures, scaled to their own volume of WSi2: PBEsol (480 eV, lengths × 0.9988) and RPBE (480 eV, lengths × 1.011). Neighbours are an element's atoms up to 1.25 times as far as its nearest. A segregation energy is a form's energy less that of the guest's lowest form in the perfect crystal, so a negative one means that the interface binds it. The perfect crystal's lowest form was also relaxed in r²SCAN in a cell of 432 sites. That changes its lowest energy by -0.03 eV in r²SCAN, -0.02 eV in PBEsol and -0.02 eV in RPBE, and the segregation energies count from there. Whether the guest would dissolve or precipitate isn't tested.", "known_errors": "In our tests on 6 cases at interfaces, twice the area moved the lowest segregation energy by 0.04 eV on average (8% of the mean size, and at most 0.11 eV), and the change in the work of separation by 0.07 eV on average (8% of the mean size, and at most 0.18 eV). Harder searches on other potentials found a form over 0.05 eV lower, in the bulk or at the interface, in none of 20 random cases, and on the faces in 4 of 20. None of those tests had a compound wire or SiO2. In MoSi2 and WSi2 a defect's energy can converge slowly with the cell's size. So a weak binding's sign may differ at a lower coverage. ", "lab_check": "Too few measurements could be compared to pass or fail our segregation energies at interfaces. Against the only one, a loosely measured enthalpy at Al's interface with Al₂O₃, r²SCAN bound the guest too weakly, by 57% of the measured size.", "clean_interface": {"method": "r²SCAN", "surface_cells_of_wire_and_partner": [4, 9], "angle_between_their_shortest_lattice_vectors_deg": 0.2, "wire_strain_percent": 0, "partner_principal_strains_percent": [1.2, 0.4], "wire_thickness_A": 13.6, "partner_thickness_A": 9.6, "wire_atoms_in_a_full_layer": 12, "wire_atoms_added_at_the_interface": 0, "wires_outer_layers": [{"atoms": 12, "spacing_from_the_partners_first_layer_A": 2.34}], "pairs_across_the_interface": {"Si-N": {"shortest_A": 3.49}, "Si-Ti": {"shortest_A": 2.46, "within_3.25_A": {"pairs_per_nm2": 19.7, "mean_A": 2.66}}, "W-N": {"shortest_A": 3.62}, "W-Ti": {"shortest_A": 2.55, "within_3.86_A": {"pairs_per_nm2": 26.8, "mean_A": 3.32}}}, "work_of_separation_J_m2": 4.49, "work_of_parting_one_layer_within_the_wire_J_m2": 4.3, "found_by": "learned potentials' searches over translations and the number of the wire's formula units, with the lowest forms relaxed in r²SCAN. The orientation and termination were chosen, and the interface was kept sharp."}, "in_the_perfect_crystal": [{"form": "in place of Si", "r²SCAN": {"site_without_the_guest": {"neighbours": "9 Si at a mean 2.88 Å and 5 W at a mean 2.61 Å", "Voronoi_volume_A3": 13.4}, "guest_to_neighbours_A": {"Si": [2.6, 2.65, 2.65, 2.65, 2.65, 3.18, 3.18, 3.18, 3.18], "W": [2.63, 2.66, 2.66, 2.66, 2.67]}, "guest_Voronoi_volume_A3": 13.9, "largest_move_of_the_host_A": 0.05, "guest_Bader_charge_e": 1.33, "guest_Hirshfeld_moment_muB": 0.0}, "PBEsol": {"guest_Hirshfeld_moment_muB": 0.0}, "RPBE": {"guest_Hirshfeld_moment_muB": 0.0}}], "at_the_interface": [{"form": "in place of Si, 1.1 Å from the plane", "such_places_per_nm2": 2.82, "r²SCAN": {"site_without_the_guest": {"neighbours": "4 W at a mean 2.62 Å, 4 Si at a mean 2.64 Å, 2 Ti at a mean 2.71 Å and 3 N at a mean 3.94 Å", "Voronoi_volume_A3": 14.2}, "guest_to_neighbours_A": {"Si": [2.59, 2.62, 2.66, 2.68, 3.11], "W": [2.64, 2.65, 2.69, 2.69], "Ti": [2.82, 2.83, 3.51, 3.52]}, "guest_Voronoi_volume_A3": 14.8, "largest_move_of_the_host_A": 0.13, "guest_Bader_charge_e": 1.08, "guest_Hirshfeld_moment_muB": 0.0, "segregation_energy_eV": -0.7}, "PBEsol": {"guest_Hirshfeld_moment_muB": 0.0}, "RPBE": {"guest_Hirshfeld_moment_muB": 0.0}}, {"form": "in place of Si, 1.1 Å from the plane", "such_places_per_nm2": 2.82, "r²SCAN": {"site_without_the_guest": {"neighbours": "4 Si at a mean 2.63 Å, 4 W at a mean 2.64 Å and 3 Ti at a mean 2.90 Å", "Voronoi_volume_A3": 14.2}, "guest_to_neighbours_A": {"Si": [2.58, 2.6, 2.63, 2.68, 3.14], "W": [2.64, 2.67, 2.68, 2.7], "Ti": [2.81, 2.82, 3.48, 3.5]}, "guest_Voronoi_volume_A3": 14.7, "largest_move_of_the_host_A": 0.16, "guest_Bader_charge_e": 1.08, "guest_Hirshfeld_moment_muB": 0.0, "segregation_energy_eV": -0.68}}, {"form": "in place of Si, 1.1 Å from the plane", "such_places_per_nm2": 1.41, "r²SCAN": {"site_without_the_guest": {"neighbours": "4 Si at a mean 2.66 Å, 4 W at a mean 2.63 Å, 3 Ti at a mean 2.89 Å and 3 N at a mean 3.89 Å", "Voronoi_volume_A3": 14.3}, "guest_to_neighbours_A": {"Si": [2.61, 2.64, 2.64, 2.65, 3.2, 3.21], "W": [2.65, 2.65, 2.66, 2.75], "Ti": [2.83, 2.83, 3.45, 3.49]}, "guest_Voronoi_volume_A3": 14.8, "largest_move_of_the_host_A": 0.14, "guest_Bader_charge_e": 1.08, "guest_Hirshfeld_moment_muB": 0.0, "segregation_energy_eV": -0.57}}, {"form": "in place of Si, 1.1 Å from the plane (the roomiest site)", "such_places_per_nm2": 1.41, "r²SCAN": {"site_without_the_guest": {"neighbours": "4 W at a mean 2.63 Å, 6 Si at a mean 2.85 Å, 3 Ti at a mean 2.92 Å and 3 N at a mean 3.95 Å", "Voronoi_volume_A3": 14.3}, "guest_to_neighbours_A": {"Si": [2.63, 2.63, 2.66, 2.66, 3.19, 3.19], "W": [2.63, 2.66, 2.66, 2.74], "Ti": [2.84, 2.84, 3.45, 3.53], "N": [3.61, 4.18, 4.18]}, "guest_Voronoi_volume_A3": 14.8, "largest_move_of_the_host_A": 0.11, "guest_Bader_charge_e": 1.09, "guest_Hirshfeld_moment_muB": 0.0, "segregation_energy_eV": -0.57}}, {"form": "in place of Si, 3.4 Å from the plane", "such_places_per_nm2": 1.41, "r²SCAN": {"site_without_the_guest": {"neighbours": "5 W at a mean 2.61 Å and 5 Si at a mean 2.64 Å", "Voronoi_volume_A3": 13.6}, "guest_to_neighbours_A": {"W": [2.58, 2.6, 2.67, 2.67, 2.79], "Si": [2.61, 2.64, 2.64, 2.69, 2.74, 3.15, 3.15]}, "guest_Voronoi_volume_A3": 14.1, "largest_move_of_the_host_A": 0.1, "guest_Bader_charge_e": 1.32, "guest_Hirshfeld_moment_muB": 0.0, "segregation_energy_eV": -0.17}}, {"form": "in place of Si, 3.4 Å from the plane", "such_places_per_nm2": 2.82, "r²SCAN": {"site_without_the_guest": {"neighbours": "5 W at a mean 2.61 Å and 9 Si at a mean 2.88 Å", "Voronoi_volume_A3": 13.5}, "guest_to_neighbours_A": {"W": [2.6, 2.61, 2.67, 2.68, 2.72], "Si": [2.62, 2.64, 2.65, 2.67, 2.69, 2.97, 3.21, 3.22, 3.23]}, "guest_Voronoi_volume_A3": 13.9, "largest_move_of_the_host_A": 0.06, "guest_Bader_charge_e": 1.33, "guest_Hirshfeld_moment_muB": 0.0, "segregation_energy_eV": -0.12}}, {"form": "in place of Si, 1.4 Å from the plane (the tightest site)", "such_places_per_nm2": 1.41, "r²SCAN": {"site_without_the_guest": {"neighbours": "1 Ti at a mean 2.46 Å, 4 W at a mean 2.58 Å and 6 Si at a mean 2.71 Å", "Voronoi_volume_A3": 13.0}, "guest_to_neighbours_A": {"Ti": [2.54], "Si": [2.58, 2.6, 2.6, 2.6, 3.11, 3.11], "W": [2.61, 2.62, 2.69, 2.69]}, "guest_Voronoi_volume_A3": 14.2, "largest_move_of_the_host_A": 0.2, "guest_Bader_charge_e": 1.07, "guest_Hirshfeld_moment_muB": 0.3, "segregation_energy_eV": 0.16}}], "lowest_form": {"segregation_energy_eV": {"r²SCAN": -0.7, "PBEsol": -0.74, "RPBE": -0.67}, "agreement": "The methods agree on the sign. In r²SCAN, PBEsol and RPBE the interface binds the guest. They span 0.07 eV, or 9% of the largest."}, "cohesion": {"method": "The cell is parted between its two materials by 13 Å of vacuum, with a dipole correction, and relaxed. The change in the work of separation is the guest's energy on the faces less that in its lowest form at the interface (Rice and Wang's measure), so a positive one strengthens it and a negative one embrittles it. This is ideal brittle parting, with no plasticity, and it matters only as far as the guest gathers there. r²SCAN relaxed 3 of the potential's forms on the faces. The two materials stay joined at the cell's second interface.", "lab_check": "This sort missed its lab check, of the sign of a guest's effect on adhesion. With the guest in the lowest form that counted on either face, r²SCAN (in some cases r²SCAN+rVV10) had the right sign in 12 of 13 cases where it lowers a measured adhesion, and in 6 of 11 where it raises one (3 of 11 before we found values on oxides' faces unsound, and stopped counting them). With the guest kept on the wire's face those were 9 of 13 and 9 of 11. Most of the measurements are loose, and a bare face can be far more reactive than a real one.", "doubts": ["Some of these results are doubtful; see the notes after them."], "with_the_guest_on_the_face_of_the_wire": {"form": "in place of Si, 0.1 Å beyond the outermost plane of the face of WSi2", "r²SCAN": {"site_without_the_guest": {"neighbours": "4 Si at a mean 2.62 Å and 4 W at a mean 2.62 Å"}, "guest_to_neighbours_A": {"Si": [2.57, 2.64, 2.64, 2.74], "W": [2.64, 2.7, 2.7, 2.81]}, "largest_move_of_the_host_A": 0.12, "guest_Bader_charge_e": 1.27, "guest_Hirshfeld_moment_muB": 0.0, "change_in_work_function_eV": 0.16, "segregation_energy_eV": -1.76}, "PBEsol": {"guest_Hirshfeld_moment_muB": 0.0}, "RPBE": {"guest_Hirshfeld_moment_muB": 0.0}, "change_in_work_of_separation_eV_per_guest": {"r²SCAN": -1.06, "PBEsol": -0.97, "RPBE": -1.03}, "at_this_coverage": {"r²SCAN": {"J_m2": -0.24, "percent_of_the_clean_work": -5.3}}, "agreement": "The methods agree on the sign. In r²SCAN, PBEsol and RPBE it lowers the work of separation of the interface. They span 0.09 eV, or 8% of the largest."}, "with_the_guest_on_the_face_of_the_other_material": {"form": "2.1 Å beyond the outermost plane of the face of TiN, with one Si site left empty on the other face", "r²SCAN": {"site_without_the_guest": {"neighbours": "4 Si at a mean 2.62 Å and 4 W at a mean 2.62 Å"}, "guest_to_neighbours_A": {"Ti": [2.67, 2.7, 2.71], "N": [3.64, 3.65, 3.67]}, "largest_move_of_the_host_A": 0.07, "guest_Bader_charge_e": -0.06, "guest_Hirshfeld_moment_muB": 2.02, "change_in_work_function_eV": -0.96, "segregation_energy_eV": 0.87}, "PBEsol": {"guest_Hirshfeld_moment_muB": 1.72}, "RPBE": {"guest_Hirshfeld_moment_muB": 1.83}, "change_in_work_of_separation_eV_per_guest": {"r²SCAN": 1.57, "PBEsol": 2.18, "RPBE": 1.62}, "at_this_coverage": {"r²SCAN": {"J_m2": 0.35, "percent_of_the_clean_work": 7.9}}, "agreement": "The methods agree on the sign. In r²SCAN, PBEsol and RPBE it raises the work of this parting, which isn't the easiest. They span 0.61 eV, or 28% of the largest."}, "notes_on_the_results": {"doubts": ["In r²SCAN, PBEsol and RPBE, on the faces, the cell without the guest is magnetic, and the guest can change its moments.", "The clean WSi2 parts more easily within itself, so this isn't where the joint would break, and its own atoms may also gain by staying on the other face."]}}, "structure": {"about": "The lowest form at the interface, relaxed in r²SCAN, in Å, from the guest outwards. The interface is normal to z.", "cell": [[9.029, 0.0, 0.0], [4.46, 7.851, 0.0], [1.113, 0.648, 23.214]], "atoms": "Ti 0.00 0.00 0.00; Si 2.31 1.18 0.10; Si -2.33 1.18 0.12; W 0.03 2.64 -0.03; W -2.25 -1.39 -0.10; Si 0.05 -2.65 -0.25; Si -1.12 -0.74 -2.32; W 1.17 0.60 -2.34; W 2.31 -1.38 -0.10; Ti -1.52 -0.11 2.37; Ti 1.54 -0.11 2.37; Si -1.10 1.88 -2.22; Si 1.17 -2.02 -2.34; Ti 0.00 -2.71 2.23; Ti -0.01 2.46 2.51; N 0.02 -0.98 3.47; Si 1.13 3.21 -2.28; W -3.36 0.60 -2.35; N 1.52 1.62 3.51; N -1.53 1.62 3.51; Si 3.40 -0.74 -2.37; W -1.09 -3.36 -2.34; Si 2.30 3.88 0.03; Si -2.29 3.90 0.04; Si 3.40 1.90 -2.31; Si -4.52 -0.07 -0.28; Ti 2.98 2.52 2.31; Ti -3.01 2.52 2.32; Si -3.36 -2.04 -2.31; Si 0.03 -0.07 -4.58; Ti -3.00 -2.77 2.29; N -3.01 -0.99 3.46; N 3.04 -0.99 3.46; Ti 0.00 0.74 4.71; Ti -4.50 -0.10 2.20; W 4.51 2.56 -0.08; N -1.48 -3.60 3.45; Ti -1.48 -1.87 4.62; N 1.53 -3.60 3.44; Ti 1.52 -1.87 4.63; Si -4.51 -2.61 0.07; W 0.00 2.54 -4.58; Si -2.24 1.23 -4.59; Si 2.26 1.23 -4.59; W -2.23 -1.39 -4.59; W 2.28 -1.39 -4.60; Si 0.03 -2.71 -4.60; Ti -3.01 0.77 4.67; Ti 3.02 0.77 4.68; N 4.51 1.64 3.45; Ti 1.50 3.39 4.69; Ti -1.54 3.38 4.70; N -1.52 -0.11 5.91; N 1.53 -0.11 5.91; Si -4.48 -0.07 -4.59; N -0.01 2.51 5.94; N 0.02 -2.73 5.87; Si -2.20 -4.00 -4.60; N -4.48 -3.60 3.50; Ti -4.49 -1.86 4.66; Si 5.65 3.20 -2.30; W -5.60 -3.35 -2.32; W 4.52 2.54 -4.60; Si -4.49 -2.71 -4.58; W 1.14 0.57 -6.86; Ti -5.97 -2.75 2.33; Si -1.11 -0.75 -6.86; N 3.01 2.50 5.90; N -2.99 -2.71 5.91; Ti 0.02 -0.96 7.11; N 3.05 -2.71 5.91; Si -1.11 1.89 -6.84; Si 1.16 -2.05 -6.85; Ti 4.50 3.39 4.62; N 4.52 -0.11 5.91; Ti -1.50 1.65 7.19; Ti 1.50 1.64 7.20; Si 1.12 3.18 -6.84; W -3.37 0.57 -6.84; Si 3.40 -0.75 -6.85; W -1.09 -3.36 -6.86; Ti -2.99 -0.98 7.15; Ti 3.02 -0.98 7.15; Si 3.40 1.89 -6.86; Si -3.34 -2.05 -6.86; Ti -1.49 -3.61 7.11; Ti 1.56 -3.60 7.11; N 0.00 0.77 8.36; Ti 4.51 1.64 7.14; N 1.54 -1.84 8.29; N -1.50 -1.84 8.30; N 6.00 2.50 5.91; N -3.01 0.77 8.36; N 3.01 0.77 8.37; Si -6.71 -4.00 -4.57; Si 0.02 -0.09 -9.13; N 1.50 3.39 8.36; N -1.52 3.39 8.36; Ti -4.48 -3.60 7.19; Si 5.63 3.19 -6.86; Si -2.26 1.21 -9.08; W 0.01 2.53 -9.10; W -5.60 -3.36 -6.85; W 2.27 -1.41 -9.10; Si 2.27 1.22 -9.14; W -2.23 -1.40 -9.13; Si 0.03 -2.71 -9.18; Ti -1.49 -0.12 9.47; Ti 1.50 -0.13 9.51; Ti 0.02 -2.72 9.26; N -4.49 -1.85 8.37; Ti 0.01 2.53 9.56; N 4.50 3.37 8.30; Si -4.48 -0.08 -9.07; Si -2.20 -4.01 -9.17; Ti 3.01 2.54 9.51; Ti -2.96 -2.72 9.51; Ti 3.01 -2.72 9.51; W 4.51 2.53 -9.13; Si -4.48 -2.71 -9.13; Ti 4.51 -0.11 9.59; Si -1.14 1.85 -11.18; W 1.13 0.56 -11.34; Ti 6.00 2.53 9.47; Si -1.14 -0.73 -11.46; Si 3.43 -0.74 -11.16; Si 1.22 -2.03 -11.49; W -3.37 0.56 -11.32; W -1.09 -3.37 -11.40; Si 1.09 3.16 -11.46; Si -6.73 -4.02 -9.13; Si 3.42 1.80 -11.49; Si -3.40 -2.00 -11.49; W -5.60 -3.38 -11.34; Si 5.64 3.14 -11.46"}, "run_times": ["relaxations with the learned potential PET-MAD, which propose the guest's sites, 3 runs (81 to 135 atoms): 40 to 257 s each on 16 vCPUs (AMD EPYC, Intel Xeon).", "r²SCAN relaxation, 12 runs (81 to 135 atoms): 48 to 1,172 s each on 8 vCPUs (AMD EPYC, AMD EPYC 9755, Intel Xeon).", "r²SCAN single point, with a search for lower electronic states, in the DFT code, 4 runs (81 atoms): 205 to 464 s each on 8 vCPUs (AMD EPYC).", "PBEsol stresses of the perfect crystal, for its lattice, in the DFT code (3 atoms): 22 s on 16 vCPUs (AMD EPYC).", "PBEsol single point, with a search for lower electronic states, in the DFT code, 4 runs (81 atoms): 87 to 263 s each on 8 vCPUs (AMD EPYC, Intel Xeon).", "RPBE stresses of the perfect crystal, for its lattice, in the DFT code (3 atoms): 25 s on 16 vCPUs (AMD EPYC).", "RPBE single point, with a search for lower electronic states, in the DFT code, 4 runs (81 atoms): 119 to 252 s each on 8 vCPUs (AMD EPYC, AMD EPYC 9755, Intel Xeon).", "r²SCAN single point, with a search for lower electronic states, in the DFT code, 8 runs (135 atoms): 604 to 2,298 s each on 16 vCPUs (AMD EPYC, AMD EPYC 9755, Intel Xeon).", "PBEsol single point, with a search for lower electronic states, in the DFT code, 2 runs (135 atoms): 337 to 356 s each on 16 vCPUs (AMD EPYC).", "RPBE single point, with a search for lower electronic states, in the DFT code, 2 runs (135 atoms): 429 to 562 s each on 16 vCPUs (AMD EPYC, Intel Xeon).", "r²SCAN relaxation, 4 runs (135 atoms): 813 to 4,658 s each on 16 vCPUs (AMD EPYC, Intel Xeon).", "r²SCAN relaxation, 3 runs (135 to 432 atoms): 16 to 64 s each on one H100.", "r²SCAN single point, with a search for lower electronic states, in the DFT code (135 atoms): 134 s on one H200.", "r²SCAN single point, with a search for lower electronic states, in the DFT code, 5 runs (135 to 432 atoms): 45 to 154 s each on one H100.", "PBEsol single point, with a search for lower electronic states, in the DFT code, 4 runs (135 to 432 atoms): 21 to 63 s each on one H100.", "PBEsol single point, with a search for lower electronic states, in the DFT code (135 atoms): 50 s on one H200.", "RPBE single point, with a search for lower electronic states, in the DFT code, 4 runs (135 to 432 atoms): 22 to 68 s each on one H100.", "RPBE single point, with a search for lower electronic states, in the DFT code (135 atoms): 58 s on one H200."]}